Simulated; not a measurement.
{"formula": "AgAsSe2", "space_group": "P4mm", "property": "orbital make-up of the electronic states", "method": {"name": "r²SCAN, with Löwdin's projections of the states", "program": "our DFT code", "known_error": "In our tests on 61 crystals, our DFT code and VASP agreed within 0.05 eV on a centre and 1 point on a share nine times in ten, but another choice of orbitals often changes a share by 10 to 60% of itself, and typically moves a centre by 0.1 eV, or by 0.3 for an early metal's d and 0.7 for a metal's p."}, "notes": ["Our DFT code projects the states on free atoms' orbitals, made orthogonal by Löwdin's method, and our own script averages over energy, so counts and shares are approximate.", "A shell's centre is the mean energy of the middle 80% of its filled states, over all its element's atoms, and its marks are the means around their 10% and 90% points. Its count includes its share of the bonds, so a formally empty shell has one too.", "Energies are from the Fermi level, and states are counted down to −12 eV, or −17 for As 4s, As 4p and Se 4p. A shell may have gaps between its marks, so its centre is a mean and needn't be a level. Weight in a distant band can pull a mark far out, and the centre too.", "Densities of states are of both spins, and are converged to about 5%, except beside narrow peaks and in dips. Those at the Fermi level are averaged over about 0.1 eV, so beside a steep edge they take in its tail.", "The rest of the states lies in shells that aren't named, such as most elements' outer s, or in no orbital, as between the atoms. Most metals' empty p shells aren't projected on, so their neighbours' counts and shares take in part of that weight.", "These states are calculated without spin–orbit coupling, which would split Se 4p.", "The remaining notes are on the crystal's structure and ground state.", "r²SCAN puts Cu's and Ag's filled d levels too high, so such a compound's gap is typically 0.6 to 1.1 eV too narrow, and can close."], "caution": "The crystal's structure or ground state is in some doubt; see the notes after the results.", "values": {"filled_shells": {"Ag 4d": {"electrons_per_atom": 9.8, "centre_eV": -3.73, "lower_mark_eV": -4.8, "upper_mark_eV": -2.1}, "As 4s": {"electrons_per_atom": 1.9, "centre_eV": -10.92, "lower_mark_eV": -14.9, "upper_mark_eV": -3.9}, "As 4p": {"electrons_per_atom": 2.9, "centre_eV": null, "lower_mark_eV": null, "upper_mark_eV": -1.5}, "Se 4p": {"electrons_per_atom": 4.5, "centre_eV": -3.28, "lower_mark_eV": -6.3, "upper_mark_eV": -0.9}}, "states_at_the_fermi_level_per_eV_per_atom": 0.039, "mean_states_per_eV_per_atom_in_ranges_from_the_fermi_level": {"−1.5 to 0 eV": 0.54, "−0.3 to 0 eV": 0.083, "0 to 0.3 eV": 0.047, "0 to 1.5 eV": 0.2}, "shares_at_the_fermi_level_percent": {"Se 4p": 60, "As 4p": 15, "Ag 4d": 11, "As 4s": 8, "the rest": 5}, "states_at_the_fermi_level_per_eV_per_atom_of_its_element": {"Ag 4d": 0.018, "As 4s": 0.012, "As 4p": 0.024, "Se 4p": 0.048}}, "structure": {"cell": {"a": 3.843, "c": 6.132}, "sites": [["Ag", "1a", 0, 0, 0], ["As", "1b", 0.5, 0.5, 0.4937], ["Se", "1a", 0, 0, 0.5668], ["Se", "1b", 0.5, 0.5, 0.1118]], "relaxed_in": "r²SCAN", "starting_structure": "a calculated one from the Alexandria database"}, "ground_state": {"method": "r²SCAN", "program": "our DFT code", "energy_above_hull_meV_per_atom": 43, "magnetic_order": "none"}, "notes_on_the_results": {"notes": ["Part of As 4p lies far down, among the s bands, which pull its lower mark down to −10.9 eV, and can pull its centre too, which comes out at −4.39 eV, so neither is given as a value.", "Within 1.5 eV of the Fermi level the density of states, per eV and atom and averaged over about 0.1 eV, is highest (0.88) at −1.25 eV. It stays above half of that from −2.28 to −0.43 eV, which reaches beyond those 1.5 eV. Within 1.5 eV of the Fermi level it is lowest (0.010) at +0.05 eV.", "The remaining notes are on the crystal's structure and ground state.", "The crystal lies 43 meV per atom above another structure of this formula, one built by analogy with a form of AgAsS₂, in space group R-3."]}, "run_times": {"this_property": ["Our DFT code, r²SCAN single point with density of states (4 atoms, 486 k-points, 3,179-point k-mesh for the density of states): 34 s on 4 vCPUs (AMD EPYC)."]}}